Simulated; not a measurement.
{"formula": "La5Pt4Au", "space_group": "Immm", "property": "Mössbauer parameters", "of": {"nucleus": "197Au"}, "method": {"name": "r²SCAN", "program": "dft", "known_error": "Those of linear gold(I) were 11 to 38% too small, and those of square-planar gold(III) up to 1.9 mm/s off, most of all where the measured one is near zero."}, "notes": ["Spin–orbit coupling is left out, which can move the gradients at and beside Pt and Au. In our tests it moved some heavy elements' by next to nothing, and Bi's in Bi₂Se₃ by over half.", "The line was fitted to shifts from −1.47 to +2.45 mm/s, so one outside that range may be further off."], "structure": {"cell": {"a": 4.261, "b": 6.05, "c": 21.445}, "sites": [["La", "2a", 0, 0, 0], ["La", "4i", 0, 0, 0.1975], ["La", "4i", 0, 0, 0.3919], ["Pt", "4j", 0.5, 0, 0.0985], ["Pt", "4j", 0.5, 0, 0.2971], ["Au", "2d", 0.5, 0, 0.5]], "relaxed_in": "r²SCAN", "starting_structure": "a calculated one from the Alexandria database"}, "values": {"sites": {"Au": {"isomer_shift_mm_per_s": null, "quadrupole_splitting_mm_per_s": 0.79, "Vzz_1e21_V_per_m2": 7.4, "asymmetry": 0.18, "Vzz_axis": "along b (towards a neighbouring La)"}}}, "ground_state": {"method": "r²SCAN", "program": "dft", "energy_above_hull_meV_per_atom": 31, "magnetic_order": "none"}, "notes_on_the_results": {"notes": ["The parameters are for atoms at rest. Velocities are for the γ ray of 77.3 keV. The splitting has the sign of eQVzz, for the ground level's tabulated quadrupole moment Q of +547 mb (Stone, IAEA, INDC(NDS)-0833, 2021).", "At Au the isomer shift comes out as +9.32 mm/s.", "By Löwdin's projections in the DFT code, Au's d orbitals hold 9.61 electrons, and dxy + dx²−y² − (dxz + dyz)/2 − dz² is +0.02, with z along the axis of Vzz. These counts move charge from anions to cations, so they compare only between sites with like neighbours, and to about 0.03 electron. A positive imbalance makes Vzz more positive, but uneven p orbitals, which aren't counted, often outweigh it.", "The isomer shift is against a source in Pt, from the density at the nucleus by a straight line that is fitted to the measured shifts of 12 sites. It misses those by nearly a fifth of their range, so the shift isn't given as a value."]}, "run_times": {"this_property": ["r²SCAN single point with electric field gradients (10 atoms, 1,620 k-points): 69 s on 16 vCPUs (Intel Xeon).", "r²SCAN single point with electric field gradients on a coarser k-mesh as a check (10 atoms, 675 k-points): 3.5 min on 4 vCPUs (Intel Xeon).", "r²SCAN single point (10 atoms, 336 k-points): 51 s on 4 vCPUs (AMD EPYC).", "Together these used 36 vCPU-minutes."]}}